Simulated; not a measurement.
{"formula": "CsTlSiTeSe2", "space_group": "C2/m", "property": "orbital make-up of the electronic states", "method": {"name": "r²SCAN+rVV10, with Löwdin's projections of the states", "program": "our DFT code", "known_error": "In our tests on 61 crystals, our DFT code and VASP agreed within 0.05 eV on a centre and 1 point on a share nine times in ten, but another choice of orbitals often changes a share by 10 to 60% of itself, and typically moves a centre by 0.1 eV, or by 0.3 for an early metal's d and 0.7 for a metal's p."}, "notes": ["Our DFT code projects the states on free atoms' orbitals, made orthogonal by Löwdin's method, and our own script averages over energy, so counts and shares are approximate.", "A shell's centre is the mean energy of the middle 80% of its filled states, over all its element's atoms, and its marks are the means around their 10% and 90% points. Its count includes its share of the bonds, so a formally empty shell has one too.", "Energies are from the valence-band top, and states are counted down to −17 eV. A shell may have gaps between its marks, so its centre is a mean and needn't be a level. Weight in a distant band can pull a mark far out, and the centre too.", "The shares of the highest filled and the lowest empty state are means over any states that are degenerate with them. Those within 0.3 eV can differ, since a flatter band nearby can outweigh that state.", "The rest of the states lies in shells that aren't named, such as most elements' outer s, or in no orbital, as between the atoms. Most metals' empty p shells aren't projected on, so their neighbours' counts and shares take in part of that weight.", "The empty d shell of Cs isn't projected on, so the other atoms' shares take in part of that weight.", "These states are calculated without spin–orbit coupling, which would split Cs 5p, Se 4p, Te 5p and Tl 6p.", "The remaining notes are on the crystal's structure and ground state.", "The gap in r²SCAN+rVV10 is typically 20 to 30% too narrow, by our tests."], "values": {"filled_shells": {"Cs 5p": {"electrons_per_atom": 6.0, "centre_eV": -8.08, "lower_mark_eV": -8.2, "upper_mark_eV": -7.9}, "Tl 6s": {"electrons_per_atom": 1.9, "centre_eV": -4.33, "lower_mark_eV": -5.5, "upper_mark_eV": -0.7}, "Tl 6p": {"electrons_per_atom": 1.0, "centre_eV": null, "lower_mark_eV": null, "upper_mark_eV": -0.7}, "Si 3p": {"electrons_per_atom": 2.4, "centre_eV": null, "lower_mark_eV": null, "upper_mark_eV": -2.3}, "Te 5s": {"electrons_per_atom": 1.8, "centre_eV": -10.47, "lower_mark_eV": -12.0, "upper_mark_eV": -5.0}, "Te 5p": {"electrons_per_atom": 4.4, "centre_eV": -2.02, "lower_mark_eV": -5.4, "upper_mark_eV": -0.4}, "Se 4p": {"electrons_per_atom": 4.7, "centre_eV": -1.76, "lower_mark_eV": -4.9, "upper_mark_eV": -0.5}}, "shares_within_0.3_eV_of_the_valence_band_top_percent": {"Te 5p": 50, "Se 4p": 38, "Tl 6s": 4, "Tl 6p": 2, "Si 3p": 2, "Te 5s": 1, "the rest": 3}, "shares_within_0.3_eV_of_the_conduction_band_bottom_percent": {"Te 5p": 25, "Tl 6p": 17, "Se 4p": 13, "Si 3p": 11, "Tl 6s": 2, "the rest": 31}, "shares_of_the_highest_filled_state_percent": {"Te 5p": 66, "Se 4p": 26, "Si 3p": 3, "Te 5s": 1, "Tl 6p": 1, "the rest": 3}, "shares_of_the_lowest_empty_state_percent": {"Te 5p": 26, "Tl 6p": 19, "Si 3p": 11, "Se 4p": 11, "Tl 6s": 1, "the rest": 32}}, "structure": {"cell": {"a": 13.626, "b": 7.367, "c": 9.941, "beta": 123.56}, "sites": [["Cs", "4i", 0.1892, 0, 0.8226], ["Tl", "4i", 0.3951, 0, 0.6039], ["Si", "4i", 0.1261, 0, 0.1987], ["Te", "4g", 0, 0.2539, 0], ["Se", "4i", 0.1233, 0, 0.4207], ["Se", "4i", 0.3087, 0, 0.251]], "relaxed_in": "r²SCAN+rVV10", "starting_structure": "a calculated one from the Open Quantum Materials Database"}, "ground_state": {"method": "r²SCAN+rVV10", "program": "our DFT code", "energy_above_hull_meV_per_atom": 35, "magnetic_order": "none"}, "notes_on_the_results": {"notes": ["Part of Tl 6p lies far down, among the s bands, which pull its lower mark down to −12.4 eV, and can pull its centre too, which comes out at −3.17 eV, so neither is given as a value.", "Part of Si 3p lies far down, among the s bands, which pull its lower mark down to −12.1 eV, and can pull its centre too, which comes out at −5.18 eV, so neither is given as a value.", "The highest energy at which Cs 5p holds most of the states is −7.93 eV, and the next band begins 0.75 eV above that."]}, "run_times": {"this_property": ["Our DFT code, r²SCAN+rVV10 single point with density of states (12 atoms, 4×4×4 k-mesh, 9×9×9 k-mesh for the density of states): 72 s on 16 vCPUs (Intel Xeon)."]}}